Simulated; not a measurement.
{"material": "amorphous Sr₀.₈Hf₀.₂O₁.₂ on GaN", "family": "amorphous insulators on GaN and silicon carbide", "design": {"channel": "GaN", "host": "Sr", "guest": "Hf", "share": 0.2, "nitrogen": 0}, "what": "one periodic stack of amorphous Sr₀.₈Hf₀.₂O₁.₂ and GaN(0001), with two interfaces", "formula": "Ga120Hf10Sr40H18N120O69", "method": "Quenched from the melt with the learned potential PET-MAD, and partly relaxed in r²SCAN with the channel's inner planes held. The barriers use this stack's line-up, HSE06 edges for the channel, and dielectric-dependent PBE0 edges for the vibrating glass. The channel is two mirrored halves, whose backs are capped with hydrogen and face each other across a gap.", "check_against_measurements": {"summary": "Barriers for holes were compared with 18 photoemission values from three groups, mostly of simple oxides on GaN. A change of insulator within one group's values was 0.63 eV off, against 1.03 eV for predicting no change, but among the metal oxides alone it was hardly better than predicting no change. Barriers for electrons failed the same check (1.6 eV off, no better than no change), and oxynitrides, the interface's own dipole and the other properties are unchecked.", "properties": {"barrier for holes": {"bar": "missed, with an error in a change of 0.63 eV, where 0.5 was allowed and predicting no change gives 1.03", "least_change_taken_as_resolved": "0.65 eV"}}, "failed": {"barrier for electrons": "an error in a change of 1.63 eV, against a bar of 0.50 and 1.60 for predicting no change"}}, "known_limit": "Against 12 measured cases on GaN and SiC, ten of this method's conduction edges were within about 0.8 eV, as often high as low. MgO's was about 3 eV too low, and that of an oxide of Al and Ti 1.5 eV too high. So a change in the barrier for electrons between insulators was no better than predicting none.", "caveats": ["By our own rule, a cell is partly crystallised if its cations' strongest Bragg peak is over half a perfect crystal's. Glassy ones have 0.15 to 0.4 of it, and some lie between.", "The hybrid's gaps of these glasses can miss those of real films by about 2 eV either way. Silica's is 9.9 eV against a measured 8.9 (Afanas'ev and Stesmans, 2000), and MgO's barriers on GaN are 2.3 eV for holes and 0.1 for electrons, against a measured 1.2 and 2.8 (Supardan and colleagues, 2019)."], "quench_ps": 13.8, "partly_crystallised": false, "strongest_bragg_peak_of_the_cations": 0.336, "barriers_ev": {"electrons": 1.453, "holes": 0.211}, "r2scan_gap_at_one_k_point_ev": 1.082, "largest_force_left_ev_angstrom": 0.351, "structure_from_learned_potential": {"lattice_angstrom": [[9.567, 5.524, 0.0], [-9.567, 5.524, 0.0], [0.0, 0.0, 51.595]], "sites_fractional": [["Ga", 0.9933, 0.5076, 0.5464], ["Ga", 0.1824, 0.8383, 0.5456], ["Ga", 0.9842, 0.9759, 0.5433], ["Ga", 0.167, 0.3358, 0.5392], ["Ga", 0.3189, 0.6456, 0.5444], ["Ga", 0.3266, 0.1674, 0.5469], ["Ga", 0.521, 0.5064, 0.5441], ["Ga", 0.6573, 0.8379, 0.5458], ["Ga", 0.5051, 0.0162, 0.5461], ["Ga", 0.6699, 0.3331, 0.5315], ["Ga", 0.8417, 0.6904, 0.5444], ["Ga", 0.853, 0.1723, 0.546], ["N", 0.1632, 0.6634, 0.5319], ["N", 0.3386, 0.011, 0.5319], ["N", 0.154, 0.1589, 0.5329], ["N", 0.344, 0.4938, 0.5309], ["N", 0.4861, 0.8323, 0.5334], ["N", 0.4978, 0.3295, 0.5311], ["N", 0.6721, 0.6798, 0.5311], ["N", 0.8299, 0.9976, 0.5318], ["N", 0.6817, 0.1695, 0.531], ["N", 0.8304, 0.5115, 0.531], ["N", 0.0156, 0.8333, 0.5295], ["N", 0.0045, 0.3454, 0.5315], ["Ga", 0.1664, 0.6671, 0.4942], ["Ga", 0.3336, 0.001, 0.4943], ["Ga", 0.1649, 0.1639, 0.4938], ["Ga", 0.3356, 0.5009, 0.4928], ["Ga", 0.4977, 0.8329, 0.4948], ["Ga", 0.495, 0.3325, 0.4926], ["Ga", 0.668, 0.6692, 0.4936], ["Ga", 0.8325, 0.999, 0.4939], ["Ga", 0.6678, 0.1615, 0.4925], ["Ga", 0.8381, 0.5063, 0.4926], ["Ga", 0.0027, 0.8334, 0.4927], ["Ga", 0.9989, 0.3349, 0.4934], ["N", 0.0, 0.5, 0.4811], ["N", 0.1667, 0.8333, 0.4811], ["N", 0.0, 0.0, 0.4811], ["N", 0.1667, 0.3333, 0.4811], ["N", 0.3333, 0.6667, 0.4811], ["N", 0.3333, 0.1667, 0.4811], ["N", 0.5, 0.5, 0.4811], ["N", 0.6667, 0.8333, 0.4811], ["N", 0.5, 0.0, 0.4811], ["N", 0.6667, 0.3333, 0.4811], ["N", 0.8333, 0.6667, 0.4811], ["N", 0.8333, 0.1667, 0.4811], ["Ga", 0.0, 0.5, 0.4431], ["Ga", 0.1667, 0.8333, 0.4431], ["Ga", 0.0, 0.0, 0.4431], ["Ga", 0.1667, 0.3333, 0.4431], ["Ga", 0.3333, 0.6667, 0.4431], ["Ga", 0.3333, 0.1667, 0.4431], ["Ga", 0.5, 0.5, 0.4431], ["Ga", 0.6667, 0.8333, 0.4431], ["Ga", 0.5, 0.0, 0.4431], ["Ga", 0.6667, 0.3333, 0.4431], ["Ga", 0.8333, 0.6667, 0.4431], ["Ga", 0.8333, 0.1667, 0.4431], ["N", 0.1667, 0.6667, 0.4307], ["N", 0.3333, 1.0, 0.4307], ["N", 0.1667, 0.1667, 0.4307], ["N", 0.3333, 0.5, 0.4307], ["N", 0.5, 0.8333, 0.4307], ["N", 0.5, 0.3333, 0.4307], ["N", 0.6667, 0.6667, 0.4307], ["N", 0.8333, 1.0, 0.4307], ["N", 0.6667, 0.1667, 0.4307], ["N", 0.8333, 0.5, 0.4307], ["N", 0.0, 0.8333, 0.4307], ["N", 1.0, 0.3333, 0.4307], ["Ga", 0.1667, 0.6667, 0.3928], ["Ga", 0.3333, 1.0, 0.3928], ["Ga", 0.1667, 0.1667, 0.3928], ["Ga", 0.3333, 0.5, 0.3928], ["Ga", 0.5, 0.8333, 0.3928], ["Ga", 0.5, 0.3333, 0.3928], ["Ga", 0.6667, 0.6667, 0.3928], ["Ga", 0.8333, 1.0, 0.3928], ["Ga", 0.6667, 0.1667, 0.3928], ["Ga", 0.8333, 0.5, 0.3928], ["Ga", 0.0, 0.8333, 0.3928], ["Ga", 1.0, 0.3333, 0.3928], ["N", 0.0, 0.5, 0.3804], ["N", 0.1667, 0.8333, 0.3804], ["N", 0.0, 0.0, 0.3804], ["N", 0.1667, 0.3333, 0.3804], ["N", 0.3333, 0.6667, 0.3804], ["N", 0.3333, 0.1667, 0.3804], ["N", 0.5, 0.5, 0.3804], ["N", 0.6667, 0.8333, 0.3804], ["N", 0.5, 0.0, 0.3804], ["N", 0.6667, 0.3333, 0.3804], ["N", 0.8333, 0.6667, 0.3804], ["N", 0.8333, 0.1667, 0.3804], ["Ga", 0.0, 0.5, 0.3425], ["Ga", 0.1667, 0.8333, 0.3425], ["Ga", 0.0, 0.0, 0.3425], ["Ga", 0.1667, 0.3333, 0.3425], ["Ga", 0.3333, 0.6667, 0.3425], ["Ga", 0.3333, 0.1667, 0.3425], ["Ga", 0.5, 0.5, 0.3425], ["Ga", 0.6667, 0.8333, 0.3425], ["Ga", 0.5, 0.0, 0.3425], ["Ga", 0.6667, 0.3333, 0.3425], ["Ga", 0.8333, 0.6667, 0.3425], ["Ga", 0.8333, 0.1667, 0.3425], ["N", 0.1667, 0.6667, 0.33], ["N", 0.3333, 1.0, 0.33], ["N", 0.1667, 0.1667, 0.33], ["N", 0.3333, 0.5, 0.33], ["N", 0.5, 0.8333, 0.33], ["N", 0.5, 0.3333, 0.33], ["N", 0.6667, 0.6667, 0.33], ["N", 0.8333, 1.0, 0.33], ["N", 0.6667, 0.1667, 0.33], ["N", 0.8333, 0.5, 0.33], ["N", 0.0, 0.8333, 0.33], ["N", 1.0, 0.3333, 0.33], ["H", 0.3333, 1.0, 0.3103], ["H", 0.1667, 0.1667, 0.3103], ["H", 0.3333, 0.5, 0.3103], ["H", 0.5, 0.8333, 0.3103], ["H", 0.6667, 0.6667, 0.3103], ["H", 0.6667, 0.1667, 0.3103], ["H", 0.8333, 0.5, 0.3103], ["H", 0.0, 0.8333, 0.3103], ["H", 1.0, 0.3333, 0.3103], ["Ga", 0.99, 0.511, 0.0004], ["Ga", 0.1673, 0.832, 0.0097], ["Ga", 0.0025, 0.9996, 0.998], ["Ga", 0.1657, 0.3355, 0.9967], ["Ga", 0.3288, 0.6597, 0.0001], ["Ga", 0.3327, 0.1745, 0.997], ["Ga", 0.512, 0.5053, 0.9983], ["Ga", 0.6762, 0.8354, 0.9999], ["Ga", 0.4971, 0.0007, 0.0003], ["Ga", 0.6593, 0.3279, 0.0078], ["Ga", 0.8466, 0.6598, 0.9996], ["Ga", 0.8347, 0.17, 0.9964], ["N", 0.1654, 0.6634, 0.0137], ["N", 0.3326, 0.0042, 0.0125], ["N", 0.1654, 0.1686, 0.0113], ["N", 0.3389, 0.4991, 0.0113], ["N", 0.5007, 0.832, 0.0114], ["N", 0.4952, 0.332, 0.0132], ["N", 0.6806, 0.6708, 0.0116], ["N", 0.8383, 0.0061, 0.0115], ["N", 0.6651, 0.1629, 0.0123], ["N", 0.8232, 0.4919, 0.0159], ["N", 0.9997, 0.8315, 0.0136], ["N", 0.9986, 0.3427, 0.0103], ["Ga", 0.1669, 0.6635, 0.0518], ["Ga", 0.3361, 0.0041, 0.0511], ["Ga", 0.1663, 0.1672, 0.0491], ["Ga", 0.3337, 0.4985, 0.0494], ["Ga", 0.5004, 0.8325, 0.0497], ["Ga", 0.4971, 0.3335, 0.051], ["Ga", 0.6682, 0.6669, 0.0497], ["Ga", 0.8345, 0.0013, 0.0494], ["Ga", 0.6679, 0.1646, 0.0508], ["Ga", 0.8335, 0.5006, 0.0526], ["Ga", 0.9968, 0.8337, 0.0514], ["Ga", 0.0001, 0.3339, 0.0488], ["N", 0.0, 0.5, 0.0627], ["N", 0.1667, 0.8333, 0.0627], ["N", 0.0, 0.0, 0.0627], ["N", 0.1667, 0.3333, 0.0627], ["N", 0.3333, 0.6667, 0.0627], ["N", 0.3333, 0.1667, 0.0627], ["N", 0.5, 0.5, 0.0627], ["N", 0.6667, 0.8333, 0.0627], ["N", 0.5, 0.0, 0.0627], ["N", 0.6667, 0.3333, 0.0627], ["N", 0.8333, 0.6667, 0.0627], ["N", 0.8333, 0.1667, 0.0627], ["Ga", 0.0, 0.5, 0.1007], ["Ga", 0.1667, 0.8333, 0.1007], ["Ga", 0.0, 0.0, 0.1007], ["Ga", 0.1667, 0.3333, 0.1007], ["Ga", 0.3333, 0.6667, 0.1007], ["Ga", 0.3333, 0.1667, 0.1007], ["Ga", 0.5, 0.5, 0.1007], ["Ga", 0.6667, 0.8333, 0.1007], ["Ga", 0.5, 0.0, 0.1007], ["Ga", 0.6667, 0.3333, 0.1007], ["Ga", 0.8333, 0.6667, 0.1007], ["Ga", 0.8333, 0.1667, 0.1007], ["N", 0.1667, 0.6667, 0.1131], ["N", 0.3333, 1.0, 0.1131], ["N", 0.1667, 0.1667, 0.1131], ["N", 0.3333, 0.5, 0.1131], ["N", 0.5, 0.8333, 0.1131], ["N", 0.5, 0.3333, 0.1131], ["N", 0.6667, 0.6667, 0.1131], ["N", 0.8333, 1.0, 0.1131], ["N", 0.6667, 0.1667, 0.1131], ["N", 0.8333, 0.5, 0.1131], ["N", 0.0, 0.8333, 0.1131], ["N", 1.0, 0.3333, 0.1131], ["Ga", 0.1667, 0.6667, 0.151], ["Ga", 0.3333, 1.0, 0.151], ["Ga", 0.1667, 0.1667, 0.151], ["Ga", 0.3333, 0.5, 0.151], ["Ga", 0.5, 0.8333, 0.151], ["Ga", 0.5, 0.3333, 0.151], ["Ga", 0.6667, 0.6667, 0.151], ["Ga", 0.8333, 1.0, 0.151], ["Ga", 0.6667, 0.1667, 0.151], ["Ga", 0.8333, 0.5, 0.151], ["Ga", 0.0, 0.8333, 0.151], ["Ga", 1.0, 0.3333, 0.151], ["N", 0.0, 0.5, 0.1634], ["N", 0.1667, 0.8333, 0.1634], ["N", 0.0, 0.0, 0.1634], ["N", 0.1667, 0.3333, 0.1634], ["N", 0.3333, 0.6667, 0.1634], ["N", 0.3333, 0.1667, 0.1634], ["N", 0.5, 0.5, 0.1634], ["N", 0.6667, 0.8333, 0.1634], ["N", 0.5, 0.0, 0.1634], ["N", 0.6667, 0.3333, 0.1634], ["N", 0.8333, 0.6667, 0.1634], ["N", 0.8333, 0.1667, 0.1634], ["Ga", 0.0, 0.5, 0.2014], ["Ga", 0.1667, 0.8333, 0.2014], ["Ga", 0.0, 0.0, 0.2014], ["Ga", 0.1667, 0.3333, 0.2014], ["Ga", 0.3333, 0.6667, 0.2014], ["Ga", 0.3333, 0.1667, 0.2014], ["Ga", 0.5, 0.5, 0.2014], ["Ga", 0.6667, 0.8333, 0.2014], ["Ga", 0.5, 0.0, 0.2014], ["Ga", 0.6667, 0.3333, 0.2014], ["Ga", 0.8333, 0.6667, 0.2014], ["Ga", 0.8333, 0.1667, 0.2014], ["N", 0.1667, 0.6667, 0.2138], ["N", 0.3333, 1.0, 0.2138], ["N", 0.1667, 0.1667, 0.2138], ["N", 0.3333, 0.5, 0.2138], ["N", 0.5, 0.8333, 0.2138], ["N", 0.5, 0.3333, 0.2138], ["N", 0.6667, 0.6667, 0.2138], ["N", 0.8333, 1.0, 0.2138], ["N", 0.6667, 0.1667, 0.2138], ["N", 0.8333, 0.5, 0.2138], ["N", 0.0, 0.8333, 0.2138], ["N", 1.0, 0.3333, 0.2138], ["H", 0.3333, 1.0, 0.2335], ["H", 0.1667, 0.1667, 0.2335], ["H", 0.3333, 0.5, 0.2335], ["H", 0.5, 0.8333, 0.2335], ["H", 0.6667, 0.6667, 0.2335], ["H", 0.6667, 0.1667, 0.2335], ["H", 0.8333, 0.5, 0.2335], ["H", 0.0, 0.8333, 0.2335], ["H", 1.0, 0.3333, 0.2335], ["Hf", 0.8066, 0.8071, 0.7304], ["O", 0.0645, 0.649, 0.7929], ["Sr", 0.1375, 0.7682, 0.7444], ["Sr", 0.2617, 0.0472, 0.8696], ["Sr", 0.7567, 0.0811, 0.7287], ["O", 0.3248, 0.7076, 0.7522], ["Sr", 0.0341, 0.4108, 0.6117], ["Hf", 0.2065, 0.2668, 0.83], ["Sr", 0.7545, 0.4638, 0.7255], ["O", 0.5723, 0.6828, 0.7939], ["O", 0.2362, 0.0093, 0.7655], ["O", 0.8361, 0.8646, 0.8953], ["O", 0.1171, 0.9446, 0.6352], ["O", 0.7373, 0.1439, 0.7721], ["Sr", 0.0222, 0.7222, 0.6071], ["O", 0.5637, 0.4867, 0.9056], ["Sr", 0.5426, 0.3904, 0.8628], ["O", 0.779, 0.179, 0.8599], ["O", 0.8142, 0.6263, 0.6401], ["O", 0.5592, 0.5039, 0.965], ["O", 0.2233, 0.8473, 0.5803], ["O", 0.9059, 0.8654, 0.6959], ["O", 0.3024, 0.1962, 0.5811], ["O", 0.0008, 0.2403, 0.9028], ["O", 0.5191, 0.8754, 0.9168], ["O", 0.5656, 0.891, 0.6873], ["Sr", 0.8303, 0.5845, 0.789], ["O", 0.3986, 0.5884, 0.6956], ["Sr", 0.7361, 0.5443, 0.9351], ["O", 0.4764, 0.6245, 0.6336], ["O", 0.5839, 0.5161, 0.5777], ["Sr", 0.3625, 0.429, 0.5999], ["O", 0.0471, 0.496, 0.8836], ["Sr", 0.5688, 0.7061, 0.8915], ["O", 0.5298, 0.3384, 0.6348], ["Sr", 0.0873, 0.5837, 0.8357], ["Sr", 0.9947, 0.383, 0.9402], ["O", 0.538, 0.0911, 0.579], ["Sr", 0.4961, 0.1411, 0.7693], ["Sr", 0.9029, 0.0564, 0.8667], ["Sr", 0.5382, 0.1146, 0.9178], ["O", 0.1444, 0.2889, 0.7944], ["O", 0.0826, 0.0653, 0.8356], ["Hf", 0.4451, 0.4733, 0.7205], ["O", 0.1563, 0.4094, 0.8447], ["Hf", 0.6894, 0.766, 0.8234], ["O", 0.5447, 0.3878, 0.7524], ["O", 0.1424, 0.8043, 0.8542], ["O", 0.9879, 0.4985, 0.7317], ["Hf", 0.7248, 0.4248, 0.6484], ["O", 0.2869, 0.961, 0.9099], ["O", 0.2647, 0.5579, 0.5772], ["Hf", 0.8434, 0.3577, 0.8788], ["Hf", 0.5745, 0.0281, 0.8447], ["Hf", 0.4315, 0.8015, 0.7187], ["O", 0.9012, 0.1928, 0.6889], ["Sr", 0.9979, 0.0773, 0.6663], ["O", 0.5151, 0.1391, 0.8685], ["Sr", 0.2014, 0.9398, 0.9505], ["O", 0.9188, 0.1856, 0.5794], ["O", 0.8772, 0.7001, 0.7493], ["O", 0.4852, 0.8449, 0.8608], ["O", 0.16, 0.3422, 0.9621], ["O", 0.1028, 0.6141, 0.6427], ["Hf", 0.4925, 0.8292, 0.9526], ["Sr", 0.0516, 0.7784, 0.6699], ["Sr", 0.5255, 0.868, 0.7786], ["O", 0.1586, 0.287, 0.6315], ["O", 0.904, 0.8362, 0.5734], ["Sr", 0.132, 0.4838, 0.7645], ["O", 0.8695, 0.7769, 0.8163], ["Sr", 0.1502, 0.9064, 0.8078], ["O", 0.761, 0.3766, 0.6825], ["O", 0.7236, 0.9607, 0.8265], ["O", 0.6666, 0.8376, 0.9641], ["Sr", 0.6597, 0.7479, 0.6726], ["O", 0.8135, 0.964, 0.6356], ["O", 0.9178, 0.0006, 0.7475], ["O", 0.636, 0.6393, 0.8525], ["O", 0.0011, 0.9553, 0.9643], ["O", 0.3089, 0.5434, 0.904], ["O", 0.3463, 0.1744, 0.9622], ["Sr", 0.8713, 0.0116, 0.9359], ["Sr", 0.4253, 0.444, 0.7843], ["Sr", 0.2863, 0.7621, 0.8897], ["O", 0.8147, 0.4786, 0.8549], ["Sr", 0.3548, 0.7398, 0.6588], ["O", 0.3136, 0.672, 0.9646], ["Sr", 0.7085, 0.0597, 0.606], ["O", 0.4818, 0.9563, 0.6329], ["O", 0.933, 0.5042, 0.5797], ["Sr", 0.3643, 0.3988, 0.6595], ["Sr", 0.6765, 0.1061, 0.6661], ["O", 0.476, 0.9896, 0.9646], ["O", 0.9408, 0.6019, 0.9726], ["Sr", 0.3626, 0.3789, 0.9368], ["O", 0.4999, 0.9839, 0.7361], ["Hf", 0.1679, 0.3909, 0.8837], ["Sr", 0.8999, 0.0943, 0.7909], ["Sr", 0.8965, 0.7261, 0.8648], ["Sr", 0.1768, 0.153, 0.7412], ["O", 0.2528, 0.7732, 0.6996], ["Sr", 0.0252, 0.4404, 0.6904], ["O", 0.78, 0.3122, 0.6266], ["O", 0.4687, 0.007, 0.8125], ["Sr", 0.0445, 0.0739, 0.6045], ["O", 0.8256, 0.1761, 0.9616], ["O", 0.6257, 0.8474, 0.5802], ["O", 0.3968, 0.3105, 0.8229], ["O", 0.7672, 0.3517, 0.9134], ["O", 0.2934, 0.4154, 0.7463], ["O", 0.2562, 0.275, 0.8728], ["Sr", 0.3986, 0.789, 0.5971], ["O", 0.3481, 0.3, 0.7013], ["Sr", 0.3546, 0.063, 0.6147], ["Sr", 0.7023, 0.7294, 0.6088], ["Sr", 0.6624, 0.3503, 0.5889], ["O", 0.6573, 0.6036, 0.7098], ["O", 0.6256, 0.8115, 0.7356]]}, "structure_after_r2scan": {"lattice_angstrom": [[9.567, 5.524, 0.0], [-9.567, 5.524, 0.0], [0.0, 0.0, 51.595]], "sites_fractional": [["Ga", 0.9904, 0.5009, 0.5466], ["Ga", 0.1792, 0.833, 0.5458], ["Ga", 0.9858, 0.9788, 0.5431], ["Ga", 0.1704, 0.3515, 0.5444], ["Ga", 0.3188, 0.6426, 0.5418], ["Ga", 0.326, 0.1651, 0.5463], ["Ga", 0.5163, 0.5032, 0.5437], ["Ga", 0.6551, 0.8335, 0.5459], ["Ga", 0.5009, 0.0087, 0.5461], ["Ga", 0.6722, 0.3346, 0.5328], ["Ga", 0.8416, 0.6894, 0.5442], ["Ga", 0.8485, 0.1684, 0.5466], ["N", 0.161, 0.6591, 0.5317], ["N", 0.3352, 0.0057, 0.5319], ["N", 0.1553, 0.1662, 0.5344], ["N", 0.3464, 0.495, 0.5293], ["N", 0.485, 0.8293, 0.5328], ["N", 0.4987, 0.3277, 0.5309], ["N", 0.671, 0.6766, 0.5312], ["N", 0.8275, 0.9946, 0.532], ["N", 0.6778, 0.1675, 0.5314], ["N", 0.832, 0.5124, 0.5308], ["N", 0.0158, 0.8346, 0.5296], ["N", 0.0007, 0.3404, 0.5319], ["Ga", 0.1654, 0.6663, 0.4941], ["Ga", 0.3331, 0.0005, 0.4945], ["Ga", 0.1646, 0.1667, 0.495], ["Ga", 0.3349, 0.4993, 0.4925], ["Ga", 0.4977, 0.8328, 0.4946], ["Ga", 0.4957, 0.3323, 0.4928], ["Ga", 0.6675, 0.6687, 0.4938], ["Ga", 0.8321, 0.9989, 0.4941], ["Ga", 0.6679, 0.162, 0.4931], ["Ga", 0.8378, 0.506, 0.4928], ["Ga", 0.0029, 0.8337, 0.4929], ["Ga", 0.9998, 0.3344, 0.4942], ["N", 0.0, 0.5, 0.4811], ["N", 0.1667, 0.8333, 0.4811], ["N", 0.0, 0.0, 0.4811], ["N", 0.1667, 0.3333, 0.4811], ["N", 0.3333, 0.6667, 0.4811], ["N", 0.3333, 0.1667, 0.4811], ["N", 0.5, 0.5, 0.4811], ["N", 0.6667, 0.8333, 0.4811], ["N", 0.5, 0.0, 0.4811], ["N", 0.6667, 0.3333, 0.4811], ["N", 0.8333, 0.6667, 0.4811], ["N", 0.8333, 0.1667, 0.4811], ["Ga", 0.0, 0.5, 0.4431], ["Ga", 0.1667, 0.8333, 0.4431], ["Ga", 0.0, 0.0, 0.4431], ["Ga", 0.1667, 0.3333, 0.4431], ["Ga", 0.3333, 0.6667, 0.4431], ["Ga", 0.3333, 0.1667, 0.4431], ["Ga", 0.5, 0.5, 0.4431], ["Ga", 0.6667, 0.8333, 0.4431], ["Ga", 0.5, 0.0, 0.4431], ["Ga", 0.6667, 0.3333, 0.4431], ["Ga", 0.8333, 0.6667, 0.4431], ["Ga", 0.8333, 0.1667, 0.4431], ["N", 0.1667, 0.6667, 0.4307], ["N", 0.3333, 1.0, 0.4307], ["N", 0.1667, 0.1667, 0.4307], ["N", 0.3333, 0.5, 0.4307], ["N", 0.5, 0.8333, 0.4307], ["N", 0.5, 0.3333, 0.4307], ["N", 0.6667, 0.6667, 0.4307], ["N", 0.8333, 1.0, 0.4307], ["N", 0.6667, 0.1667, 0.4307], ["N", 0.8333, 0.5, 0.4307], ["N", 0.0, 0.8333, 0.4307], ["N", 1.0, 0.3333, 0.4307], ["Ga", 0.1667, 0.6667, 0.3928], ["Ga", 0.3333, 1.0, 0.3928], ["Ga", 0.1667, 0.1667, 0.3928], ["Ga", 0.3333, 0.5, 0.3928], ["Ga", 0.5, 0.8333, 0.3928], ["Ga", 0.5, 0.3333, 0.3928], ["Ga", 0.6667, 0.6667, 0.3928], ["Ga", 0.8333, 1.0, 0.3928], ["Ga", 0.6667, 0.1667, 0.3928], ["Ga", 0.8333, 0.5, 0.3928], ["Ga", 0.0, 0.8333, 0.3928], ["Ga", 1.0, 0.3333, 0.3928], ["N", 0.0, 0.5, 0.3804], ["N", 0.1667, 0.8333, 0.3804], ["N", 0.0, 0.0, 0.3804], ["N", 0.1667, 0.3333, 0.3804], ["N", 0.3333, 0.6667, 0.3804], ["N", 0.3333, 0.1667, 0.3804], ["N", 0.5, 0.5, 0.3804], ["N", 0.6667, 0.8333, 0.3804], ["N", 0.5, 0.0, 0.3804], ["N", 0.6667, 0.3333, 0.3804], ["N", 0.8333, 0.6667, 0.3804], ["N", 0.8333, 0.1667, 0.3804], ["Ga", 0.0, 0.5, 0.3425], ["Ga", 0.1667, 0.8333, 0.3425], ["Ga", 0.0, 0.0, 0.3425], ["Ga", 0.1667, 0.3333, 0.3425], ["Ga", 0.3333, 0.6667, 0.3425], ["Ga", 0.3333, 0.1667, 0.3425], ["Ga", 0.5, 0.5, 0.3425], ["Ga", 0.6667, 0.8333, 0.3425], ["Ga", 0.5, 0.0, 0.3425], ["Ga", 0.6667, 0.3333, 0.3425], ["Ga", 0.8333, 0.6667, 0.3425], ["Ga", 0.8333, 0.1667, 0.3425], ["N", 0.1667, 0.6667, 0.33], ["N", 0.3333, 1.0, 0.33], ["N", 0.1667, 0.1667, 0.33], ["N", 0.3333, 0.5, 0.33], ["N", 0.5, 0.8333, 0.33], ["N", 0.5, 0.3333, 0.33], ["N", 0.6667, 0.6667, 0.33], ["N", 0.8333, 1.0, 0.33], ["N", 0.6667, 0.1667, 0.33], ["N", 0.8333, 0.5, 0.33], ["N", 0.0, 0.8333, 0.33], ["N", 1.0, 0.3333, 0.33], ["H", 0.3333, 1.0, 0.3103], ["H", 0.1667, 0.1667, 0.3103], ["H", 0.3333, 0.5, 0.3103], ["H", 0.5, 0.8333, 0.3103], ["H", 0.6667, 0.6667, 0.3103], ["H", 0.6667, 0.1667, 0.3103], ["H", 0.8333, 0.5, 0.3103], ["H", 0.0, 0.8333, 0.3103], ["H", 1.0, 0.3333, 0.3103], ["Ga", 0.9907, 0.5112, 0.0004], ["Ga", 0.1666, 0.8305, 0.0099], ["Ga", 0.0007, 0.9978, 0.9977], ["Ga", 0.1678, 0.3338, 0.9969], ["Ga", 0.3278, 0.6585, 0.0], ["Ga", 0.3312, 0.1704, 0.9973], ["Ga", 0.5129, 0.5029, 0.9983], ["Ga", 0.6734, 0.8337, 0.9996], ["Ga", 0.4982, 0.9991, 0.9997], ["Ga", 0.6584, 0.3278, 0.0067], ["Ga", 0.8457, 0.66, 0.9992], ["Ga", 0.8369, 0.1698, 0.9963], ["N", 0.1654, 0.6625, 0.014], ["N", 0.3336, 0.0017, 0.0125], ["N", 0.1641, 0.1657, 0.0115], ["N", 0.3403, 0.499, 0.0113], ["N", 0.4997, 0.8306, 0.0116], ["N", 0.4938, 0.3294, 0.0134], ["N", 0.6797, 0.6704, 0.0116], ["N", 0.8366, 0.0039, 0.0114], ["N", 0.6659, 0.1632, 0.0117], ["N", 0.8227, 0.4915, 0.0155], ["N", 0.9993, 0.8307, 0.0136], ["N", 0.0008, 0.343, 0.0103], ["Ga", 0.1669, 0.6633, 0.0518], ["Ga", 0.3365, 0.004, 0.0509], ["Ga", 0.166, 0.1668, 0.0491], ["Ga", 0.334, 0.4986, 0.0492], ["Ga", 0.5002, 0.8325, 0.0496], ["Ga", 0.4972, 0.3332, 0.0509], ["Ga", 0.6683, 0.6671, 0.0495], ["Ga", 0.8342, 0.001, 0.0492], ["Ga", 0.6679, 0.1649, 0.0503], ["Ga", 0.8331, 0.5003, 0.0522], ["Ga", 0.9966, 0.8337, 0.0513], ["Ga", 0.0004, 0.3341, 0.0487], ["N", 0.0, 0.5, 0.0627], ["N", 0.1667, 0.8333, 0.0627], ["N", 0.0, 0.0, 0.0627], ["N", 0.1667, 0.3333, 0.0627], ["N", 0.3333, 0.6667, 0.0627], ["N", 0.3333, 0.1667, 0.0627], ["N", 0.5, 0.5, 0.0627], ["N", 0.6667, 0.8333, 0.0627], ["N", 0.5, 0.0, 0.0627], ["N", 0.6667, 0.3333, 0.0627], ["N", 0.8333, 0.6667, 0.0627], ["N", 0.8333, 0.1667, 0.0627], ["Ga", 0.0, 0.5, 0.1007], ["Ga", 0.1667, 0.8333, 0.1007], ["Ga", 0.0, 0.0, 0.1007], ["Ga", 0.1667, 0.3333, 0.1007], ["Ga", 0.3333, 0.6667, 0.1007], ["Ga", 0.3333, 0.1667, 0.1007], ["Ga", 0.5, 0.5, 0.1007], ["Ga", 0.6667, 0.8333, 0.1007], ["Ga", 0.5, 0.0, 0.1007], ["Ga", 0.6667, 0.3333, 0.1007], ["Ga", 0.8333, 0.6667, 0.1007], ["Ga", 0.8333, 0.1667, 0.1007], ["N", 0.1667, 0.6667, 0.1131], ["N", 0.3333, 1.0, 0.1131], ["N", 0.1667, 0.1667, 0.1131], ["N", 0.3333, 0.5, 0.1131], ["N", 0.5, 0.8333, 0.1131], ["N", 0.5, 0.3333, 0.1131], ["N", 0.6667, 0.6667, 0.1131], ["N", 0.8333, 1.0, 0.1131], ["N", 0.6667, 0.1667, 0.1131], ["N", 0.8333, 0.5, 0.1131], ["N", 0.0, 0.8333, 0.1131], ["N", 1.0, 0.3333, 0.1131], ["Ga", 0.1667, 0.6667, 0.151], ["Ga", 0.3333, 1.0, 0.151], ["Ga", 0.1667, 0.1667, 0.151], ["Ga", 0.3333, 0.5, 0.151], ["Ga", 0.5, 0.8333, 0.151], ["Ga", 0.5, 0.3333, 0.151], ["Ga", 0.6667, 0.6667, 0.151], ["Ga", 0.8333, 1.0, 0.151], ["Ga", 0.6667, 0.1667, 0.151], ["Ga", 0.8333, 0.5, 0.151], ["Ga", 0.0, 0.8333, 0.151], ["Ga", 1.0, 0.3333, 0.151], ["N", 0.0, 0.5, 0.1634], ["N", 0.1667, 0.8333, 0.1634], ["N", 0.0, 0.0, 0.1634], ["N", 0.1667, 0.3333, 0.1634], ["N", 0.3333, 0.6667, 0.1634], ["N", 0.3333, 0.1667, 0.1634], ["N", 0.5, 0.5, 0.1634], ["N", 0.6667, 0.8333, 0.1634], ["N", 0.5, 0.0, 0.1634], ["N", 0.6667, 0.3333, 0.1634], ["N", 0.8333, 0.6667, 0.1634], ["N", 0.8333, 0.1667, 0.1634], ["Ga", 0.0, 0.5, 0.2014], ["Ga", 0.1667, 0.8333, 0.2014], ["Ga", 0.0, 0.0, 0.2014], ["Ga", 0.1667, 0.3333, 0.2014], ["Ga", 0.3333, 0.6667, 0.2014], ["Ga", 0.3333, 0.1667, 0.2014], ["Ga", 0.5, 0.5, 0.2014], ["Ga", 0.6667, 0.8333, 0.2014], ["Ga", 0.5, 0.0, 0.2014], ["Ga", 0.6667, 0.3333, 0.2014], ["Ga", 0.8333, 0.6667, 0.2014], ["Ga", 0.8333, 0.1667, 0.2014], ["N", 0.1667, 0.6667, 0.2138], ["N", 0.3333, 1.0, 0.2138], ["N", 0.1667, 0.1667, 0.2138], ["N", 0.3333, 0.5, 0.2138], ["N", 0.5, 0.8333, 0.2138], ["N", 0.5, 0.3333, 0.2138], ["N", 0.6667, 0.6667, 0.2138], ["N", 0.8333, 1.0, 0.2138], ["N", 0.6667, 0.1667, 0.2138], ["N", 0.8333, 0.5, 0.2138], ["N", 0.0, 0.8333, 0.2138], ["N", 1.0, 0.3333, 0.2138], ["H", 0.3333, 1.0, 0.2335], ["H", 0.1667, 0.1667, 0.2335], ["H", 0.3333, 0.5, 0.2335], ["H", 0.5, 0.8333, 0.2335], ["H", 0.6667, 0.6667, 0.2335], ["H", 0.6667, 0.1667, 0.2335], ["H", 0.8333, 0.5, 0.2335], ["H", 0.0, 0.8333, 0.2335], ["H", 1.0, 0.3333, 0.2335], ["Hf", 0.7906, 0.8072, 0.7287], ["O", 0.0501, 0.6541, 0.7939], ["Sr", 0.1233, 0.7742, 0.7437], ["Sr", 0.2265, 0.0179, 0.8739], ["Sr", 0.7702, 0.0994, 0.7309], ["O", 0.3215, 0.7338, 0.7521], ["Sr", 0.0033, 0.38, 0.6121], ["Hf", 0.2048, 0.2508, 0.8299], ["Sr", 0.7431, 0.4682, 0.7264], ["O", 0.542, 0.6745, 0.7986], ["O", 0.2413, 0.0049, 0.7664], ["O", 0.8354, 0.8566, 0.8945], ["O", 0.101, 0.9204, 0.6337], ["O", 0.7251, 0.1172, 0.7745], ["Sr", 0.0045, 0.6988, 0.6075], ["O", 0.5659, 0.4595, 0.9069], ["Sr", 0.5379, 0.3653, 0.863], ["O", 0.7469, 0.1545, 0.8659], ["O", 0.7934, 0.6104, 0.6392], ["O", 0.5695, 0.4944, 0.966], ["O", 0.2116, 0.8238, 0.5805], ["O", 0.8827, 0.852, 0.6939], ["O", 0.3191, 0.1881, 0.5811], ["O", 0.9891, 0.2379, 0.9003], ["O", 0.5183, 0.8633, 0.9155], ["O", 0.5403, 0.8606, 0.6854], ["Sr", 0.8237, 0.6248, 0.791], ["O", 0.3752, 0.5499, 0.691], ["Sr", 0.744, 0.5239, 0.9356], ["O", 0.4464, 0.6067, 0.6302], ["O", 0.5634, 0.5024, 0.5777], ["Sr", 0.3441, 0.3998, 0.6016], ["O", 0.0619, 0.4971, 0.8846], ["Sr", 0.5686, 0.6785, 0.8953], ["O", 0.5069, 0.3263, 0.6347], ["Sr", 0.0621, 0.5583, 0.8352], ["Sr", 0.0157, 0.3884, 0.9406], ["O", 0.5273, 0.0711, 0.5794], ["Sr", 0.4975, 0.1429, 0.7672], ["Sr", 0.8914, 0.0429, 0.8646], ["Sr", 0.5337, 0.0989, 0.9149], ["O", 0.1423, 0.2643, 0.7942], ["O", 0.0849, 0.0508, 0.8365], ["Hf", 0.4265, 0.4595, 0.7196], ["O", 0.1464, 0.3892, 0.8448], ["Hf", 0.6338, 0.7539, 0.8308], ["O", 0.5276, 0.3766, 0.7519], ["O", 0.1335, 0.7829, 0.8547], ["O", 0.9754, 0.4904, 0.73], ["Hf", 0.7019, 0.411, 0.6478], ["O", 0.2753, 0.9306, 0.9123], ["O", 0.2291, 0.4986, 0.5726], ["Hf", 0.8566, 0.3434, 0.8822], ["Hf", 0.5623, 0.0052, 0.8448], ["Hf", 0.4306, 0.827, 0.7187], ["O", 0.8568, 0.1767, 0.6862], ["Sr", 0.9611, 0.0622, 0.6666], ["O", 0.4692, 0.0818, 0.8688], ["Sr", 0.1942, 0.923, 0.9521], ["O", 0.8986, 0.1685, 0.5805], ["O", 0.8639, 0.7044, 0.7486], ["O", 0.4972, 0.8068, 0.8563], ["O", 0.1717, 0.3395, 0.9625], ["O", 0.0743, 0.5875, 0.6444], ["Hf", 0.4837, 0.8206, 0.9514], ["Sr", 0.0363, 0.7714, 0.6698], ["Sr", 0.5293, 0.8684, 0.7791], ["O", 0.1283, 0.2581, 0.632], ["O", 0.8954, 0.8249, 0.5733], ["Sr", 0.1299, 0.4988, 0.7623], ["O", 0.8241, 0.7848, 0.8217], ["Sr", 0.198, 0.9089, 0.8098], ["O", 0.7321, 0.3725, 0.683], ["O", 0.7162, 0.968, 0.8272], ["O", 0.6566, 0.8307, 0.9638], ["Sr", 0.6374, 0.7249, 0.6704], ["O", 0.8002, 0.9326, 0.6331], ["O", 0.9177, 1.0, 0.7456], ["O", 0.6151, 0.6085, 0.8553], ["O", 0.9944, 0.9495, 0.9641], ["O", 0.3112, 0.5261, 0.9057], ["O", 0.3418, 0.1624, 0.9628], ["Sr", 0.864, 0.0035, 0.9349], ["Sr", 0.4167, 0.4386, 0.7845], ["Sr", 0.2849, 0.7474, 0.8875], ["O", 0.8164, 0.4575, 0.8578], ["Sr", 0.3269, 0.7075, 0.6606], ["O", 0.3045, 0.6677, 0.9648], ["Sr", 0.6866, 0.0387, 0.6087], ["O", 0.4558, 0.9247, 0.6329], ["O", 0.9248, 0.4902, 0.5796], ["Sr", 0.3317, 0.363, 0.6605], ["Sr", 0.614, 0.0889, 0.6725], ["O", 0.4782, 0.9847, 0.964], ["O", 0.9476, 0.6067, 0.9726], ["Sr", 0.3687, 0.3644, 0.937], ["O", 0.5158, 0.0221, 0.7285], ["Hf", 0.171, 0.3809, 0.8835], ["Sr", 0.8938, 0.061, 0.792], ["Sr", 0.8787, 0.71, 0.8629], ["Sr", 0.1763, 0.1545, 0.745], ["O", 0.2493, 0.7871, 0.6998], ["Sr", 0.9869, 0.4227, 0.6871], ["O", 0.7518, 0.2931, 0.6268], ["O", 0.4559, 0.9871, 0.8129], ["Sr", 0.0131, 0.0412, 0.6057], ["O", 0.8394, 0.1787, 0.9617], ["O", 0.609, 0.8308, 0.5799], ["O", 0.3965, 0.3003, 0.8225], ["O", 0.7767, 0.3407, 0.9157], ["O", 0.2868, 0.424, 0.7466], ["O", 0.2553, 0.2611, 0.874], ["Sr", 0.3813, 0.7495, 0.599], ["O", 0.3255, 0.2761, 0.7034], ["Sr", 0.331, 0.0275, 0.6133], ["Sr", 0.6847, 0.708, 0.6075], ["Sr", 0.6161, 0.3172, 0.5897], ["O", 0.6374, 0.604, 0.7117], ["O", 0.621, 0.8301, 0.7362]]}, "definitions": "The barrier for holes is the channel's valence edge less the insulator's, and that for electrons is the insulator's conduction edge less the channel's. By our own rule, the glass's valence edge passes over one filled level for every 20 anions, which in oxides usually puts it 0.2 to 0.7 eV under the highest, and with nitrogen can put it further. Its conduction edge passes over up to as many empty levels that are spread over fewer than ten atoms.", "run_times": ["r²SCAN and HSE06 on the channel's crystal (4 atoms): 11 s on 16 vCPUs (Intel Xeon).", "melt, quench and vibrations of the glass with PET-MAD, 6 runs (99 atoms): 2,639 to 2,759 s each on 4 vCPUs (AMD EPYC).", "r²SCAN relaxation of the glass in the DFT code, 6 runs (99 atoms): 403 to 711 s each on 16 vCPUs (AMD EPYC).", "levels of the glass in the DFT code, once with HSE06 and twice with dielectric-dependent PBE0, 6 runs (99 atoms): 349 to 619 s each on 16 vCPUs (AMD EPYC).", "melt and quench of the insulator on the channel with PET-MAD, 10 runs (287 atoms): 746 to 2,207 s each on 16 vCPUs (AMD EPYC, Intel Xeon).", "r²SCAN relaxation of the stack in the DFT code, 10 runs (377 atoms): 591 to 1,157 s each on 16 vCPUs (AMD EPYC, Intel Xeon)."]}